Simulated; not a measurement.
{"formula": "MgZn2O3", "space_group": "Imm2", "property": "effective masses", "method": {"name": "r²SCAN without spin–orbit coupling or phonons, as the bare bands' conductivity masses, averaged over each edge's carriers at 300 K", "program": "The DFT code and BoltzTraP2 26.3.1", "known_error": "In our tests against HSE06 with spin–orbit coupling, r²SCAN's mean masses were 8% off for the electrons of 12 semiconductors and 13% off for the holes of nine, which were mostly too light."}, "notes": ["A carrier's mass is the harmonic mean over directions.", "The distance to the next band is the least at one k-point, among the states within 0.1 eV of the edge.", "The remaining notes are on the crystal's structure and ground state.", "The gap of an oxide of Zn, Cd, In or tetravalent Sn in r²SCAN is often half the real one."], "values": {"electron_mass_mₑ": 0.28, "electron_masses_by_direction_mₑ": {"along a": 0.27, "along c": 0.28, "along b": 0.28}, "electron_density_of_states_mass_mₑ": 0.27, "effective_density_of_conduction_states_at_300_K_per_cm3": 3.6e+18, "conduction_bottom_at": "Γ", "distance_to_the_next_conduction_band_eV": "over 5", "hole_mass_mₑ": 1.6, "hole_masses_by_direction_mₑ": {"along a": 0.69, "along c": 2.7, "along b": 10}, "hole_density_of_states_mass_mₑ": 2.7, "effective_density_of_valence_states_at_300_K_per_cm3": 1.1e+20, "valence_top_at": "Γ", "distance_to_the_next_valence_band_eV": 0.02}, "structure": {"cell": {"a": 3.231, "b": 9.661, "c": 4.536}, "sites": [["Mg", "2a", 0, 0, 0], ["Zn", "4d", 0, 0.3334, 0.0038], ["O", "2b", 0, 0.5, 0.2558], ["O", "4d", 0, 0.1656, 0.252]], "relaxed_in": "r²SCAN", "starting_structure": "a calculated one from the Alexandria database"}, "ground_state": {"method": "r²SCAN", "program": "dft", "energy_above_hull_meV_per_atom": 47, "magnetic_order": "none"}, "notes_on_the_results": {"notes": ["Electrons, whose edge lies at Γ: 0.27 mₑ along a, 0.28 along c and 0.28 along b, with a harmonic mean of 0.28. Their density-of-states mass, with all bands and valleys, is 0.27 mₑ. At the edge's own wavevector, the next band lies 6.07 eV higher. Among the states within 0.1 eV of the edge, that vertical distance falls to about 5.67 eV."]}, "run_times": {"this_property": ["r²SCAN single point with band energies, 5 runs (6 atoms, 128 k-points): from 11 s (bands at 252 k-points) to 18 s (bands at 283 k-points) on 4 vCPUs (AMD EPYC), summing to 74 s.", "BoltzTraP2, band interpolation and Boltzmann transport (6 atoms, 4 bands, 669 irreducible k-points): 14 s on 4 vCPUs (AMD EPYC).", "Together these used 5.9 vCPU-minutes."]}}